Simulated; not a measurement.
{"formula": "AuSnSb2", "space_group": "Cmmm", "property": "plasma frequency and Fermi velocity", "method": {"name": "r²SCAN+rVV10", "program": "The DFT code and BoltzTraP2 26.3.1", "known_error": "In our tests on 28 metals, its plasma frequencies missed the measured ones by 13% in the median and were mostly too high, most of all in the magnets Fe and FeSn, at 1.7 and 2.6 times the measured."}, "notes": ["BoltzTraP2 interpolated the bands from 4132 irreducible k-points. The sums over the Fermi surface are at 300 K, without spin–orbit coupling. The plasma frequency is Drude's, unscreened. All electrons are taken to have one mean free path λ, which isn't calculated. Correlations that make electrons heavier are left out."], "structure": {"cell": {"a": 5.904, "b": 8.298, "c": 4.148}, "sites": [["Au", "2a", 0, 0, 0], ["Sn", "2b", 0.5, 0, 0], ["Sb", "4j", 0, 0.2243, 0.5]], "relaxed_in": "r²SCAN+rVV10", "starting_structure": "a calculated one from the Alexandria database"}, "values": {"plasma_frequency_eV": 8.1, "rms_fermi_velocity_1e5_m_per_s": 12.0, "resistivity_times_mean_free_path_1e-16_ohm_m2": 9.53, "lowest_plasma_frequency_eV": 7.81, "highest_plasma_frequency_eV": 8.56, "resistivity_times_mean_free_path_along_best_axis_1e-16_ohm_m2": 8.6, "resistivity_times_mean_free_path_along_worst_axis_1e-16_ohm_m2": 10.2}, "ground_state": {"method": "r²SCAN+rVV10", "program": "dft", "energy_above_hull_meV_per_atom": 88, "magnetic_order": "none"}, "notes_on_the_results": {"notes": ["The plasma frequency is 8.56 eV along b, 7.91 along a and 7.81 along c, with a root mean square of 8.10. On their own k-mesh, these sums have 0.44 states per eV and atom at the Fermi level.", "The resistivity times λ is 8.60 × 10⁻¹⁶ Ω m² along b, 9.95 along c and 10.2 along a, with a harmonic mean of 9.53.", "The remaining notes are on the crystal's structure and ground state.", "The crystal's relaxation began in space group P2/m with 4 atoms in the primitive cell, and ended within 0.03 Å of the higher symmetry of space group Cmmm."]}, "run_times": {"this_property": ["r²SCAN+rVV10 single point with band energies (4 atoms, 420 k-points, bands at 210 k-points): 22 s on 4 vCPUs (AMD EPYC).", "r²SCAN+rVV10 single point with band energies, 7 runs (4 atoms, 420 k-points): from 9 s (bands at 320 k-points) to 18 s (bands at 2,066 k-points) on 16 vCPUs (AMD EPYC), summing to 95 s.", "BoltzTraP2, band interpolation and Boltzmann transport, 3 runs (4 atoms): from 9 s (5 bands, 210 irreducible k-points) to 25 s (6 bands, 1,548 irreducible k-points) on 4 vCPUs (AMD EPYC), summing to 44 s.", "BoltzTraP2, band interpolation and Boltzmann transport (4 atoms, 6 bands, 4,132 irreducible k-points): 63 s on 32 vCPUs (AMD EPYC).", "Together these used 63 vCPU-minutes."]}}